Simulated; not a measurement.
{"formula": "CsRb2UO4", "space_group": "C2/m", "property": "Bader charges", "method": {"name": "r²SCAN+U (U = 1 eV on uranium), with Bader's analysis of the density", "program": "our DFT code", "known_error": "In our tests on over 100 crystals, our DFT code's and VASP's mean charges of an element differed by 0.01 e in the median, and by about 0.3 e at most, in perchlorates, where our DFT code's match a calculation with all the electrons."}, "notes": ["Sites are numbered by element in the order of the structure's list, and are given only where an element's atoms differ by 0.05 e or more.", "A Bader charge is not an oxidation state: in a salt it's usually smaller, and in an alloy it also counts how the atoms share the space.", "Our own script averages the atoms' charges, and gives any maximum of the density on a bond between two like atoms of a non-metal or metalloid to those atoms.", "The values leave out spin–orbit coupling.", "The remaining notes are on the crystal's structure and ground state.", "The ground state's moments on uranium are the spins alone, without the orbital moments that spin–orbit coupling brings. The real moments on uranium, and their order, may be quite different, or they may vanish.", "In our tests on UO₂, CeO₂ and CeF₃, the gap in r²SCAN+U was about 1 to 3 eV too narrow (against the measured gaps in Chen and Kaltsoyannis, J. Phys. Chem. C 126, 11426, 2022; Lukens et al., Chemical Science, 2023; and Itoh et al., Journal of Luminescence, 2009).", "With spin–orbit coupling a gap in r²SCAN+U is usually too narrow, so it needn't be nearer the real one than the gap without.", "r²SCAN+U can choose the wrong magnetic order, or give one to a crystal that really has none."], "structure": {"cell": {"a": 12.917, "b": 3.637, "c": 7.285, "beta": 101.41}, "sites": [["Cs", "2a", 0, 0, 0], ["Rb", "4i", 0.2541, 0, 0.7323], ["U", "2d", 0, 0.5, 0.5], ["O", "4i", 0.0905, 0, 0.4168], ["O", "4i", 0.4027, 0, 0.2467]], "relaxed_in": "r²SCAN+U (U = 1 eV on uranium)", "starting_structure": "a calculated one from the Alexandria database"}, "values": {"mean_charges_e": {"Cs": 0.81, "Rb": 0.82, "U": 2.72, "O": -1.29}, "charges_of_unlike_sites_e": {"O1": -1.33, "O2": -1.26}, "mean_basin_volumes_Å3": {"Cs": 32.3, "Rb": 26.5, "U": 16.5, "O": 16.4}}, "ground_state": {"method": "r²SCAN+U", "program": "our DFT code", "energy_above_hull_meV_per_atom": 0, "magnetic_order": "antiferromagnetic"}, "run_times": {"this_property": ["Our DFT code, r²SCAN+U single point with Bader charges (16 atoms, 120 k-points, spin-polarised): 45 s on 16 vCPUs (Intel Xeon)."]}}